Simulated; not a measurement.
{"formula": "RbLi2TeI", "space_group": "I4mm", "property": "refractive index and optical absorption", "method": {"name": "r²SCAN+rVV10 by independent particles, moved to HSE06's gap, without excitons, local fields, phonons or spin–orbit coupling", "program": "dft", "known_error": "In our tests on 54 crystals with direct gaps over 1.2 eV, it missed the refractive index measured below the gap by 3% on average, while Abbe numbers were about a quarter too high, and absorption near the edge was often only half the measured."}, "notes": ["The onsets share the error of HSE06's gap. In our tests on 150 semiconductors to which it gave 1 to 4 eV, HSE06 missed the measured gap by 0.3 eV on average, and was up to about 1 eV too narrow in ionic ones.", "The remaining notes are on the crystal's structure and ground state.", "The gap in r²SCAN+rVV10 is typically 20 to 30% too narrow, by our tests.", "With spin–orbit coupling a gap in r²SCAN+rVV10 is usually too narrow, so it needn't be nearer the real one than the gap without."], "caution": "Some of these results are doubtful; see the notes after them.", "values": {"refractive_index_at_long_wavelengths": 1.98, "electronic_permittivity": 3.94, "refractive_index_at_589_nm": 2.07, "refractive_index_at_589_nm_by_polarisation": {"across c": 2.06, "along c": 2.08}, "birefringence_at_long_wavelengths": 0.015, "birefringence_at_589_nm": 0.023, "abbe_number": 16, "onset_of_direct_absorption_at_1_per_μm_eV": 3.69, "onset_above_band_gap_eV": 0.2, "onset_of_direct_absorption_at_10_per_μm_eV": 4.54, "direct_absorption_at_589_nm_per_μm": 0, "efficiency_of_an_ideal_solar_cell_0.5_μm_thick_by_direct_absorption_percent": 0.6}, "structure": {"cell": {"a": 4.573, "c": 14.98}, "sites": [["Rb", "2a", 0, 0, 0], ["Li", "4b", 0, 0.5, 0.2248], ["Te", "2a", 0, 0, 0.6295], ["I", "2a", 0, 0, 0.3432]], "relaxed_in": "r²SCAN+rVV10", "starting_structure": "a calculated one from the Alexandria database"}, "ground_state": {"method": "r²SCAN+rVV10", "program": "dft", "energy_above_hull_meV_per_atom": 60, "magnetic_order": "none"}, "notes_on_the_results": {"notes": ["Every transition is moved up by 0.34 eV, which makes the least direct gap 3.63 eV, as in HSE06. The band gap in HSE06 is 3.48 eV, and without phonons nothing is absorbed between the two.", "The transition across r²SCAN+rVV10's least direct gap, at Γ, is allowed: its Kane energy 2|p|²/m is 2.33 eV, as a mean over polarisations (3.5 across c and 0.00 along c). That is summed over the 2 transitions within about 0.03 eV of the lowest. Another strong transition lies only 0.13 eV higher, and isn't counted.", "The polarisations' onsets lie close together: their spread, from where one reaches 1 per μm to where all do, is 0.07 eV.", "Up to 11 eV, the mean ε₂, smoothed by 0.1 eV, has peaks of 6.6 at 5.3 eV, 6.4 at 6.1 eV and 6.5 at 6.7 eV.", "Spin–orbit coupling, which is left out, narrows the least direct gap by 0.26 eV, and may move the onsets by as much."]}, "run_times": {"this_property": ["HSE06 single point with band energies (5 atoms, 32 k-points, bands at 2 k-points): 18 s on 16 vCPUs (Intel Xeon).", "r²SCAN+rVV10 single point with independent-particle optics (5 atoms, 100 k-points, 50-point k-mesh for the optics, 52 bands, k·p interpolation between the k-points): 27 s on 4 vCPUs (Intel Xeon).", "r²SCAN+rVV10 single point with independent-particle optics (5 atoms, 100 k-points, 1 k-point for the optics, 12 empty bands): 22 s on 4 vCPUs (Intel Xeon).", "Together these used 8.1 vCPU-minutes."]}}